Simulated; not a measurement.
{"formula": "Rb4OsO4", "space_group": "C2/m", "property": "refractive index and optical absorption", "method": {"name": "r²SCAN by independent particles, moved to HSE06's gap, without excitons, local fields, phonons or spin–orbit coupling", "program": "dft", "known_error": "We have no test on magnets, and in our tests on 54 other crystals with direct gaps over 1.2 eV, it missed the refractive index measured below the gap by 3% on average."}, "notes": ["Spin–orbit coupling, which is left out, may change the gap and this spectrum.", "The onsets share the error of HSE06's gap. In our one test on a magnet of a 4d or 5d metal HSE06's gap was about 2 eV wider than the measured one, and in 44 magnetic insulators of 3d metals it missed by 0.7 eV on average.", "The remaining notes are on the crystal's structure and ground state.", "The magnetic orders were compared without spin–orbit coupling, which is strong on Os, and can change which is lowest.", "r²SCAN can choose the wrong magnetic order, or give one to a crystal that really has none."], "caution": "Some of these results are doubtful; see the notes after them.", "values": {"refractive_index_at_long_wavelengths": 1.87, "electronic_permittivity": 3.48, "refractive_index_at_589_nm": 1.95, "refractive_index_at_589_nm_by_polarisation": {"at 25° from a": 1.81, "at 17° from b": 2.01, "at 46° from c": 2.02}, "birefringence_at_long_wavelengths": 0.18, "birefringence_at_589_nm": 0.212, "abbe_number": null, "onset_of_direct_absorption_at_1_per_μm_eV": 2.21, "onset_above_band_gap_eV": 0.09, "onset_of_direct_absorption_at_10_per_μm_eV": 4.44, "direct_absorption_at_589_nm_per_μm": 0, "efficiency_of_an_ideal_solar_cell_0.5_μm_thick_by_direct_absorption_percent": 6.1}, "structure": {"cell": {"a": 9.755, "b": 6.486, "c": 6.407, "beta": 107.14}, "sites": [["Rb", "4i", 0.1909, 0, 0.5871], ["Rb", "4i", 0.3778, 0, 0.1424], ["Os", "2a", 0, 0, 0], ["O", "8j", 0.1047, 0.2063, 0.1912]], "relaxed_in": "r²SCAN", "starting_structure": "a calculated one, made by putting other elements into a structure from the Materials Project or the Crystallography Open Database and relaxing it with the learned potential PET-OMat"}, "ground_state": {"method": "r²SCAN", "program": "dft", "energy_above_hull_meV_per_atom": 0, "magnetic_order": "antiferromagnetic"}, "notes_on_the_results": {"notes": ["Every transition is moved up by 1.20 eV, which makes the least direct gap 2.17 eV, as in HSE06. The band gap in HSE06 is 2.12 eV, and without phonons nothing is absorbed between the two.", "The transition across r²SCAN's least direct gap is forbidden or nearly so: its Kane energy 2|p|²/m is under 0.01 eV. No transition at that point up to 3.0 eV higher has a mean Kane energy of 1 eV.", "Some polarisation reaches 1 per μm at 2.19 eV, but from 2.33 to 2.76 eV none does, and only at 2.82 eV do they all. The first polarisation lies at 39° from a and the last nearly perpendicular to the ab plane, 67° apart. In between, the strongest absorption falls back to 0.00 per μm, at 2.49 eV.", "Up to 9 eV, the mean ε₂, smoothed by 0.1 eV, has 6 peaks, of which the lowest in energy and the most prominent are 0.34 at 2.9 eV, 3.4 at 4.6 eV, 7.4 at 5.1 eV and 3.7 at 6.0 eV.", "The mean index rises by 0.0487 from 656 to 486 nm, for an Abbe number of 19.5, which doesn't count, since the crystal absorbs at or near those wavelengths.", "Sunlight (AM1.5G) offers 12.1 mA/cm² above the band gap of 2.12 eV, of which a film 500 nm thick on a mirror, with no reflection at its front, absorbs 3.7 by direct transitions. With only the radiative loss of a perfect absorber with that gap, a film's efficiency would be 6.1%. That is as uncertain as the absorption near the edge.", "The shift exceeds the gap that it corrects, so the strength of the absorption near the edge is uncertain. Where that absorption is strong, the index is uncertain too, even at long wavelengths. In a magnet one shift for all transitions is crude, and those within an ion's own shell, which colour many such crystals, are missing. If p, d or f levels of Os form a band edge, spin–orbit coupling mixes them, which can brighten a weak or forbidden transition, though not one that parity forbids, and can shrink the spread between polarisations.", "A weaker band lies below the main absorption, and the onset at 1 per μm may be either's.", "The remaining notes are on the crystal's structure and ground state.", "Without a U, the gap in r²SCAN of a compound with moments on an open d shell can be several times too narrow."]}, "run_times": {"this_property": ["HSE06 single point with band energies (18 atoms, 24 k-points, bands at 5 k-points, spin-polarised): 47 s on 16 vCPUs (Intel Xeon 6975P-C).", "r²SCAN single point with independent-particle optics (18 atoms, 96 k-points, 48-point k-mesh for the optics, 160 bands, k·p interpolation between the k-points, spin-polarised): 1.9 min on 16 vCPUs (Intel Xeon).", "r²SCAN single point with independent-particle optics (18 atoms, 96 k-points, 1 k-point for the optics, 36 empty bands, spin-polarised): 59 s on 16 vCPUs (Intel Xeon).", "Together these used 58 vCPU-minutes."]}}